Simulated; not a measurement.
{"formula": "SrGaAsO", "space_group": "P6_3mc", "property": "refractive index and optical absorption", "method": {"name": "r²SCAN by independent particles, moved to HSE06's gap, without excitons, local fields, phonons or spin–orbit coupling", "program": "dft", "known_error": "In our tests on 54 crystals with direct gaps over 1.2 eV, it missed the refractive index measured below the gap by 3% on average, while Abbe numbers were about a quarter too high, and absorption near the edge was often only half the measured."}, "notes": ["The onsets share the error of HSE06's gap. In our tests on 150 semiconductors to which it gave 1 to 4 eV, HSE06 missed the measured gap by 0.3 eV on average, and was up to about 1 eV too narrow in ionic ones.", "The remaining notes are on the crystal's structure and ground state.", "The gap in r²SCAN is typically 20 to 30% too narrow, by our tests."], "caution": "Some of these results are doubtful; see the notes after them.", "structure": {"cell": {"a": 4.024, "c": 11.828}, "sites": [["Sr", "2b", "1/3", "2/3", 0], ["Ga", "2a", 0, 0, 0.2206], ["As", "2b", "1/3", "2/3", 0.2951], ["O", "2a", 0, 0, 0.0636]], "relaxed_in": "r²SCAN", "starting_structure": "a calculated one from the Alexandria database"}, "values": {"refractive_index_at_long_wavelengths": 2.6, "electronic_permittivity": 6.78, "refractive_index_at_589_nm": 3.02, "refractive_index_at_589_nm_by_polarisation": {"across c": 3.3, "along c": 2.35}, "birefringence_at_long_wavelengths": 0.516, "birefringence_at_589_nm": 0.957, "abbe_number": null, "onset_of_direct_absorption_at_1_per_μm_eV": 2.17, "onset_above_band_gap_eV": 0.01, "onset_of_direct_absorption_at_10_per_μm_eV": 2.4, "direct_absorption_at_589_nm_per_μm": 0, "efficiency_of_an_ideal_solar_cell_0.5_μm_thick_by_direct_absorption_percent": 19.0}, "ground_state": {"method": "r²SCAN", "program": "dft", "energy_above_hull_meV_per_atom": 0, "magnetic_order": "none"}, "notes_on_the_results": {"notes": ["Every transition is moved up by 0.38 eV, which makes the least direct gap 2.15 eV, as in HSE06. That is also its band gap.", "The transition across r²SCAN's least direct gap, at Γ, is allowed: its Kane energy 2|p|²/m is 12.95 eV, as a mean over polarisations (19 across c and 0.00 along c). That is summed over the 2 transitions within about 0.03 eV of the lowest.", "Some polarisation reaches 1 per μm at 2.16 eV, and at 3.48 eV all of them do, a spread of 1.32 eV. By axis, it is first reached at 2.16 eV across c and 3.48 eV along c.", "Up to 9 eV, the mean ε₂, smoothed, has peaks of 16 at 4.1 eV, 9.2 at 5.3 eV and 8.6 at 7.3 eV.", "The mean index rises by 0.1365 from 656 to 486 nm, for an Abbe number of 14.8, which doesn't count, since the crystal absorbs at or near those wavelengths.", "Sunlight (AM1.5G) offers 11.4 mA/cm² above the band gap of 2.15 eV, of which a film 500 nm thick on a mirror, with no reflection at its front, absorbs 11.1. With only the radiative loss of a perfect absorber with that gap, a film's efficiency would be 19.0%.", "Spin–orbit coupling, which is left out, narrows the band gap by 0.10 eV, and may move the onsets by as much. The absorption at 589 nm could then be much stronger."]}, "run_times": {"this_property": ["HSE06 single point (8 atoms, 72 k-points): 13 s on 16 vCPUs (AMD EPYC).", "r²SCAN single point with independent-particle optics, 2 runs (8 atoms, 147 k-points): 11 s (1 k-point for the optics, 24 empty bands) and 2.9 min (43 empty bands) on 4 vCPUs (AMD EPYC).", "Together these used 16 vCPU-minutes."]}}